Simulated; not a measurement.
{"formula": "Sr2Zn2Sb3", "space_group": "C2/m", "property": "refractive index and optical absorption", "method": {"name": "r²SCAN+rVV10 by independent particles, moved to HSE06's gap, without excitons, local fields, phonons or spin–orbit coupling", "program": "dft"}, "notes": ["Coordinates of k are in the reciprocal axes of the conventional cell.", "The remaining notes are on the crystal's structure and ground state.", "The ground state's two gaps alone don't show whether spin–orbit coupling has inverted the bands."], "caution": "Some of these results are doubtful; see the notes after them.", "structure": {"cell": {"a": 17.222, "b": 4.567, "c": 12.651, "beta": 126.65}, "sites": [["Sr", "4i", 0.1003, 0, 0.4426], ["Sr", "4i", 0.2384, 0, 0.8426], ["Zn", "4i", 0.0924, 0, 0.154], ["Zn", "4i", 0.4611, 0, 0.1914], ["Sb", "4i", 0.1068, 0, 0.9535], ["Sb", "4i", 0.3453, 0, 0.6989], ["Sb", "4i", 0.4162, 0, 0.3673]], "relaxed_in": "r²SCAN+rVV10", "starting_structure": "a calculated one, made by putting other elements into a structure from the Materials Project or the Crystallography Open Database and relaxing it with the learned potential PET-OMat"}, "values": {"refractive_index_at_589_nm": null, "onset_of_direct_absorption_at_1_per_μm_eV": null}, "ground_state": {"method": "r²SCAN+rVV10", "program": "dft", "energy_above_hull_meV_per_atom": 0, "magnetic_order": "none"}, "notes_on_the_results": {"notes": ["The unshifted direct gap is under 0.15 eV. The dipoles grow as one over that gap, and a shift doesn't shrink them, so the absorption near the edge can be far too high. So none of the figures in these notes is given as a value.", "Optical spectrum by independent particles, in the DFT code with r²SCAN+rVV10, without excitons, local fields, phonons or spin–orbit coupling. Every transition is moved up by 0.28 eV, which makes the least direct gap 0.43 eV, as in HSE06. The band gap in HSE06 is 0.39 eV, and without phonons nothing is absorbed between the two.", "The transition across r²SCAN+rVV10's least direct gap, at a point near k = (0.56, 0, 0.08), is weak: its Kane energy 2|p|²/m is 0.22 eV, as a mean over polarisations. The first one at that point whose mean Kane energy is 1 eV or more lies 0.73 eV higher.", "Averaged over polarisations, absorption reaches 1 per μm (10⁴ cm⁻¹) at 0.45 eV, which is 0.06 eV above the band gap of 0.39 eV, and 10 per μm at 1.56 eV. At 589 nm (2.10 eV) it is 16 per μm.", "Some polarisation reaches 1 per μm at 0.43 eV, and at 0.91 eV all of them do, a spread of 0.49 eV. The first polarisation lies along b and the last at 12° from c, 90° apart. In between, the strongest absorption falls back to 1.8 per μm, at 0.75 eV.", "Up to 7 eV, the mean ε₂, smoothed by 0.1 eV, has peaks of 1.3 at 0.5 eV and 17 at 3.5 eV.", "With the ions held, the mean permittivity is 13.75 in the static limit, for a long-wave index of 3.71 and a birefringence of 0.316. At 589 nm the mean refractive index is 3.98 (3.47 at 58° from c, 4.05 along b and 4.40 at 21° from a), with a birefringence of 0.930. That photon's energy lies above the direct gap, so the index there is the real part of a complex one, and can change fast with the wavelength. The mean index rises by 0.3489 from 656 to 486 nm, for an Abbe number of 8.6, which doesn't count, since the crystal absorbs at or near those wavelengths.", "Sunlight (AM1.5G) offers 67.0 mA/cm² above the band gap of 0.39 eV, of which a film 500 nm thick on a mirror, with no reflection at its front, absorbs 60.0. With only the radiative loss of a perfect absorber with that gap, the film's efficiency would be 8.1%.", "The shift exceeds the gap that it corrects, so the strength of the absorption near the edge is uncertain. Local fields, which are strong in a molecule or a molecular ion, would lower the index most along its bonds, and can halve the birefringence. If p, d or f levels of Sb form a band edge, spin–orbit coupling mixes them, which can brighten a weak or forbidden transition, though not one that parity forbids, and can shrink the spread between polarisations.", "The remaining notes are on the crystal's structure and ground state.", "In r²SCAN+rVV10, a gap as narrow as this crystal's is often half the real one, or less."], "on_the_method": {"known_error": "Our tests don't cover a spectrum that fails its checks."}}, "run_times": {"this_property": ["HSE06 single point with band energies, 4 runs (14 atoms, 48 k-points): from 33 s (bands at 10 k-points) to 81 s (bands at 5 k-points) on 32 vCPUs, summing to 3.1 min.", "r²SCAN+rVV10 single point with independent-particle optics (14 atoms, 80 k-points, 20-point k-mesh for the optics, 180 bands, k·p interpolation between the k-points): 39 s on 16 vCPUs (Intel Xeon).", "r²SCAN+rVV10 single point with independent-particle optics (14 atoms, 80 k-points, 1 k-point for the optics, 39 empty bands): 24 s on 16 vCPUs (AMD EPYC).", "Together these used 1.9 vCPU-hours."]}}